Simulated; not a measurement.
{"formula": "In2Bi", "space_group": "Cmcm", "property": "relaxed structure and formation energy", "method": {"name": "r²SCAN+rVV10", "program": "dft"}, "notes": ["The values with spin–orbit coupling rest on a further run, with no atom moved. All the others leave it out.", "The hull is built from a list of measured and predicted phases of these elements, in the same method. Most of those were relaxed by a learned potential and then loosely by DFT, which in a few left the potential's cell as it was.", "Without spin–orbit coupling, which lowers free atoms of Tl, Pb, Bi and Po, the cohesive energy is too high.", "The states at the Fermi level are averaged over about 0.1 eV.", "A label such as In1 counts that element's sites, in the structure's order.", "The formation energy is relative to fcc In and rhombohedral Bi."], "structure": {"cell": {"a": 5.599, "b": 9.853, "c": 6.188}, "sites": [["In", "4c", 0, 0.0018, 0.25], ["In", "4c", 0, 0.6663, 0.25], ["Bi", "4c", 0, 0.3336, 0.25]], "relaxed_in": "r²SCAN+rVV10", "before_relaxation": {"source": "a calculated one from the Alexandria database", "space_group": "Pnma", "cell": {"a": 6.948, "b": 5.154, "c": 9.995}, "sites": [["In", "4c", 0.0554, 0.25, 0.2439], ["In", "4c", 0.1708, 0.25, 0.5926], ["Bi", "4c", 0.2082, 0.25, 0.921]]}}, "values": {"formation_energy_eV_per_atom": -0.004, "energy_above_hull_meV_per_atom": 23, "cohesive_energy_eV_per_atom": 2.62, "band_gap_eV": 0.0, "states_at_fermi_level_per_eV_per_atom": 0.44, "unenhanced_sommerfeld_coefficient_mJ_per_K2_per_mol_of_atoms": 1.03, "density_g_per_cm3": 8.53, "volume_Å3_per_atom": 28.45, "magnetic_order": "none", "formation_energy_with_spin_orbit_eV_per_atom": -0.01, "band_gap_with_spin_orbit_eV": 0.0, "states_at_fermi_level_with_spin_orbit_per_eV_per_atom": 0.42, "dimensions_of_bonding": 3, "is_polar": false, "nearest_neighbours_Å": {"In–Bi": 3.09, "In–In": 3.09}, "neighbours": {"In1": "5 In (2 at 3.09, 2 at 3.23 and 1 at 3.31 Å) and 3 Bi (2 at 3.25 and 1 at 3.27 Å)", "In2": "5 Bi (2 at 3.09, 2 at 3.25 and 1 at 3.28 Å) and 3 In (2 at 3.23 and 1 at 3.31 Å)", "Bi": "8 In at 3.09 to 3.28 Å [hexagonal bipyramid]"}, "lowest_mixture_of_other_formulas": [{"formula": "InBi", "space_group": "F-43m", "share_of_atoms": 0.667, "formation_energy_eV_per_atom": -0.04, "structure_is_from": "the Materials Project"}, {"formula": "In", "share_of_atoms": 0.333}], "energy_above_that_mixture_meV_per_atom": 23}, "measured": ["Measured on In2Bi (P63/mmc): Sommerfeld coefficient 3.54 mJ/(K² mol of atoms) (at a low temperature, by relaxation calorimetry, on a polycrystal)."], "notes_on_the_results": {"notes": ["DFT reaches this structure both by itself and after a learned potential has taken the relaxation's first steps. No distortion of lower symmetry was looked for, except any that an order of spins or orbitals brings, so the crystal may be unstable against one.", "The crystal's relaxation began in space group Pnma with 12 atoms in the primitive cell, and ended within 0.03 Å of the higher symmetry of space group Cmcm.", "The InBi in the mixture lies 13 meV per atom below a measured form, which is in space group P4/nmm (COD 9008957).", "Another structure of this formula, one from the Materials Project in space group P6_3/mmc, lies 25 meV per atom above the crystal.", "No lower state came from starting with parallel or opposed spins."], "on_the_method": {"known_error": "On compounds with a large volume per atom in our tests, it missed measured formation enthalpies by 0.06 eV per atom and volumes by 1.7% on average. Its competing phases and elements may have used any of our builds. Put on one zero, their energies agreed within 0.13 meV per atom in nine of ten, but about one magnetic run in fifty ended in another state."}}, "run_times": {"relaxation_and_ground_state": ["The learned potential PET-MAD, first guess at the structure, which DFT may not use (12 atoms): 10 s on 4 vCPUs (Intel Xeon).", "r²SCAN+rVV10 single point, 12 runs: from 7 s (6 atoms, 240 k-points, light settings) to 22 s (12 atoms, 120 k-points, light settings) on 4 vCPUs (Intel Xeon), summing to 3.0 min.", "r²SCAN+rVV10 single point, 13 runs: from 5 s (12 atoms, 120 k-points, spin-polarised, light settings) to 34 s (24 atoms, 60 k-points, spin-polarised, light settings) on 16 vCPUs, summing to 3.1 min.", "r²SCAN+rVV10 relaxation, 9 runs: from 7 s (12 atoms, 48 k-points, 2 steps) to 36 s (12 atoms, 280 k-points, 11 steps) on 16 vCPUs (Intel Xeon), summing to 3.1 min.", "r²SCAN+rVV10 single point with band energies (6 atoms, 300 k-points, bands at 231 k-points): 4 s on 16 vCPUs (AMD EPYC).", "r²SCAN+rVV10 single point with density of states (6 atoms, 135 k-points, 1,080-point k-mesh for the density of states): 4 s on 16 vCPUs (AMD EPYC).", "r²SCAN+rVV10+SOC single point with density of states (6 atoms, 135 k-points, 1,080-point k-mesh for the density of states): 34 s on 16 vCPUs (Intel Xeon).", "Together these used 2.1 vCPU-hours."]}}